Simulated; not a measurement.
{"formula": "Ba6Au2Al", "space_group": "Immm", "property": "Mössbauer parameters", "of": {"nucleus": "197Au"}, "method": {"name": "r²SCAN", "program": "dft", "known_error": "Those of linear gold(I) were 11 to 38% too small, and those of square-planar gold(III) up to 1.9 mm/s off, most of all where the measured one is near zero. These runs use the DFT code's usual PAW data, as the ground state did."}, "notes": ["The hyperfine field rests on the calculated magnetic order, leaves out its orbital and dipolar parts, which can be as large, and isn't given as a value. It has hardly been tested at this nucleus, and may be several times off.", "Spin–orbit coupling is left out, which can move the gradients at and beside Au. In our tests it moved some heavy elements' by next to nothing, and Bi's in Bi₂Se₃ by over half.", "The gradients are those of the magnetic state, whose order, uneven filling of the orbitals or slight distortion can give a site a gradient or an asymmetry that the structure's symmetry forbids.", "The line was fitted to shifts from −1.47 to +2.45 mm/s, so one outside that range may be further off.", "The remaining notes are on the crystal's structure and ground state.", "r²SCAN can give a metal moments that are too large, or that the real one lacks, and can choose the wrong order."], "values": {"sites": {"Au1": {"isomer_shift_mm_per_s": null, "quadrupole_splitting_mm_per_s": 1.35, "Vzz_1e21_V_per_m2": 11.5, "asymmetry": 0.8, "Vzz_axis": "along c", "contact_hyperfine_field_T": null}, "Au2": {"isomer_shift_mm_per_s": null, "quadrupole_splitting_mm_per_s": 1.19, "Vzz_1e21_V_per_m2": 10.6, "asymmetry": 0.57, "Vzz_axis": "along a", "contact_hyperfine_field_T": null}}}, "structure": {"cell": {"a": 10.843, "b": 11.66, "c": 11.97}, "sites": [["Ba", "8l", 0, 0.3196, 0.2427], ["Ba", "8m", 0.1864, 0, 0.1591], ["Ba", "8n", 0.2804, 0.3293, 0], ["Au", "4g", 0, 0.1794, 0], ["Au", "4i", 0, 0, 0.3771], ["Al", "2b", 0, 0.5, 0.5], ["Al", "2d", 0.5, 0, 0.5]], "relaxed_in": "r²SCAN", "starting_structure": "a guess, made by putting other elements into a known structure and scaling its cell"}, "ground_state": {"method": "r²SCAN", "program": "dft", "energy_above_hull_meV_per_atom": 39, "magnetic_order": "ferromagnetic"}, "notes_on_the_results": {"notes": ["The parameters are for atoms at rest. Velocities are for the γ ray of 77.3 keV. The splitting has the sign of eQVzz, for the ground level's tabulated quadrupole moment Q of +547 mb (Stone, IAEA, INDC(NDS)-0833, 2021). A site's number counts its element's sites in the structure's order.", "At Au1 the isomer shift comes out as +7.27 mm/s.", "At Au1 the calculation gives a contact hyperfine field of +49.1 T, counted as positive along the crystal's net spin moment.", "At Au2 the isomer shift comes out as +7.04 mm/s.", "At Au2 the calculation gives a contact hyperfine field of +17.0 T, counted as positive along the crystal's net spin moment.", "By Löwdin's projections in the DFT code, Au1's d orbitals hold 9.69 electrons, and dxy + dx²−y² − (dxz + dyz)/2 − dz² is +0.01, with z along the axis of Vzz; Au2's d orbitals hold 9.71 electrons, and dxy + dx²−y² − (dxz + dyz)/2 − dz² is +0.01, with z along the axis of Vzz. These counts move charge from anions to cations, so they compare only between sites with like neighbours, and to about 0.03 electron. A positive imbalance makes Vzz more positive, but uneven p orbitals, which aren't counted, often outweigh it.", "The isomer shift is against a source in Pt, from the density at the nucleus by a straight line that is fitted to the measured shifts of 12 sites. It misses those by nearly a fifth of their range, so the shift isn't given as a value."]}, "run_times": {"this_property": ["r²SCAN single point with electric field gradients (18 atoms, 256 k-points, spin-polarised): 7.0 min on 16 vCPUs (Intel Xeon).", "r²SCAN single point with electric field gradients on a coarser k-mesh as a check (18 atoms, 5×5×5 k-mesh, spin-polarised): 3.9 min on 16 vCPUs (Intel Xeon).", "r²SCAN single point, 2 runs (18 atoms, 5×5×5 k-mesh, spin-polarised): 98 s to 14 min each on 16 vCPUs.", "Together these used 7.1 vCPU-hours."]}}